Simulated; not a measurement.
{"formula": "Rb4CeAc3S8", "space_group": "R-3m", "property": "magnetic ground state among collinear orders", "method": {"name": "r²SCAN+rVV10", "program": "dft", "known_error": "On compounds of Ce, Yb and the actinides in our tests, it told rightly whether a magnet has a net moment or is an antiferromagnet in 29 of 41, and gave moments to 30 of 43 that have no magnetic order."}, "notes": ["The moments are spins alone, and a site's is that within a sphere whose radius is about 0.4 of its atom's shortest bond.", "The values with spin–orbit coupling rest on a further run, with no atom moved and the spins started along c. All the others leave it out. A small change in Ce's spin doesn't show that the coupling matters little.", "r²SCAN leaves the 4f electron of trivalent Ce at the Fermi level, which can make an insulator a metal. A partly filled 4f shell has several states in r²SCAN, and a calculation can end in one that is up to 0.1 eV per atom above the lowest.", "The moment on Ce is the spin alone, without the orbital moment, which opposes the spin and is usually larger."], "caution": "Some of these results are doubtful; see the notes after them.", "structure": {"cell": {"a": 8.777, "c": 22.855}, "sites": [["Rb", "3a", 0, 0, 0], ["Rb", "9e", 0.5, 0, 0], ["Ce", "3b", 0, 0, 0.5], ["Ac", "9d", 0.5, 0, 0.5], ["S", "6c", 0, 0, 0.2362], ["S", "18h", 0.1622, 0.8378, 0.5679]], "relaxed_in": "r²SCAN+rVV10", "starting_structure": "a calculated one from the Alexandria database"}, "values": {"magnetic_order": "ferromagnetic", "kind_of_order_is_decided_in_this_method": false, "net_moment_μB_per_formula_unit": 1.0, "magnetisation_T": 0.023, "site_moments_μB": {"Ce": 1.0}, "with_spin_orbit": {"sizes_of_spin_moments_μB": {"Ce": 0.99}, "net_spin_moment_μB_per_formula_unit": 0.99}, "without_it_on_the_same_k_points": {"sizes_of_spin_moments_μB": {"Ce": 1.0}, "net_spin_moment_μB_per_formula_unit": 1.0}, "list_of_orders": [{"order": "spins opposed in 2/3 of the Ce–Ce pairs at 8.78 Å and 1/3 at 9.15 Å", "energy_meV_per_magnetic_atom": -0.1}, {"order": "spins opposed in 2/3 of the Ce–Ce pairs at 8.78 Å and 2/3 at 9.15 Å", "energy_meV_per_magnetic_atom": 0.0}, {"order": "parallel spins", "energy_meV_per_magnetic_atom": 0}, {"order": "spins opposed in none of the Ce–Ce pairs at 8.78 Å and all at 9.15 Å", "energy_meV_per_magnetic_atom": 0.0}]}, "ground_state": {"method": "r²SCAN+rVV10", "program": "dft", "energy_above_hull_meV_per_atom": 5}, "notes_on_the_results": {"notes": ["By their coarse meshes of k-points, the list's energies can be several meV off.", "The magnetic order is undecided, since the lowest states are too close to rank with confidence. One of them has opposed spins and no net moment, and the values are for another. The spins lie 8.8 Å or more apart and hardly couple, so they would be paramagnetic at all but the lowest temperatures.", "This is the lowest state found from five collinear starts. The list's distances and energies, per Ce, are from rougher runs with fewer k-points, on the structure relaxed from parallel spins. With the full k-points, and relaxed only where that promised a gain, the best other state lies within 0.1 meV per Ce of it. The list leaves out the state without moments, which lies at +700.", "Beside the open 4f shell of trivalent Ce, the gap in r²SCAN+rVV10 usually opens at the 4f levels, and one of this size was typically a third of HSE06's in our tests."]}}